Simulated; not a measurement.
{"formula": "YRuSn3", "space_group": "I4mm", "property": "optical response and colour of a metal", "method": {"name": "r²SCAN", "program": "dft", "known_error": "In our tests on 21 metals, its reflectance near 633 nm missed the measured one by 4 percentage points in the median, but by 19 to 28 in copper, TiN and AuAl₂, and in an earlier test by 38 in VN."}, "notes": ["The spectrum is that of independent particles, without local fields or spin–orbit coupling. The free electrons' damping isn't calculated, but taken as 0.1 eV. The transitions between bands are smeared by 0.1 eV, and their lifetimes, which would smooth peaks and dips, are left out.", "A reflectance is a flat surface's at normal incidence, and the colour is that of its mirror reflection in daylight. They and ε are means over polarisations. The film is free-standing and has that mean ε, and the sunlight is AM1.5G. The sphere is far smaller than the wavelength, and a value for a range is a mean over photon energy.", "The lowest plasmon is taken as the first energy at which ε₁ rises through zero with an ε₂ under 2, or under 5 if that zero is sharp. The strongest peak of energy loss can lie far higher. Over 8 eV ε₁ often grazes zero, so the plasmon can be many eV wide, and another zero could have counted. Its energy hasn't been tested against measurement."], "structure": {"cell": {"a": 4.692, "c": 11.026}, "sites": [["Y", "2a", 0, 0, 0], ["Ru", "2a", 0, 0, 0.3308], ["Sn", "2a", 0, 0, 0.5562], ["Sn", "4b", 0, 0.5, 0.2371]], "relaxed_in": "r²SCAN", "starting_structure": "a guess, made by putting other elements into a known structure and scaling its cell"}, "values": {"unscreened_plasma_energy_of_free_electrons_eV": 3.62, "least_unscreened_plasma_energy_over_polarisations_eV": 3.11, "polarisation_of_plasmon_and_onset": "along c", "lowest_plasmon_eV": 14.67, "interband_onset_eV": null, "reflectance_percent": {"450 nm": 52, "550 nm": 54, "633 nm": 55, "650 nm": 56}, "permittivity_at_633_nm": {"ε1": 1.5, "ε2": 24}, "interband_ε2": {"0.5 eV": 19, "0.75 eV": 31, "1 eV": 25, "1.25 eV": 26, "1.5 eV": 32, "2 eV": 23, "3 eV": 14, "5 eV": 10}, "colour_CIELAB": {"L*": 79, "a*": 0, "b*": 2, "C*": 2}, "sunlight_absorbed_by_an_opaque_piece_percent": 44, "daylight_through_a_10_nm_film_percent": 21, "width_of_hyperbolic_range_eV": 0.0, "absorption_of_a_small_sphere_in_water_um2_per_um3": {"400 to 700 nm": 14, "700 to 1350 nm": 4.1}, "mean_interband_ε2_from_800_to_2500_nm": 27}, "ground_state": {"method": "r²SCAN", "program": "dft", "energy_above_hull_meV_per_atom": 172, "magnetic_order": "none"}, "notes_on_the_results": {"notes": ["The free electrons' plasma energy is 3.62 eV (3.1 across c and 4.5 along c). The plasmon is given for light polarised along c, where the crystal conducts best. That polarisation's ε₁ first rises through zero at 0.69 eV, but with an ε₂ of 31 that is too damped to count as a plasmon. The lowest zero that is sharp, or has little loss, is the plasmon at 14.67 eV.", "Up to 8 eV, the mean ε₂ of the transitions between bands has local peaks of 37 at 0.8 eV and 32 at 1.6 eV. For light polarised along c, the ε₂ of the transitions between bands is already over 1 at 0.3 eV, the lowest energy that is looked at, so no onset is given. A clear window, in which it stays under 1 just above the plasmon, is looked for only where the plasmon lies under 5 eV.", "At 633 nm, by axis, ε is −0.13 + 25i across c and 4.8 + 20i along c. Depending on the polarisation, it reflects 58% across c and 51% along c, a contrast of 7 points.", "The absorption of a small sphere of it in water has no strong, clear peak between 0.5 and 5 eV, but rises to 53 μm² per μm³ by 5 eV. The sphere's plasmon needs ε₁ near −3.5 and a small ε₂.", "From 2.01 eV to 2.50 eV, ε₁ is negative for one polarisation and positive for another, and that is the widest of several such stretches. But to count as hyperbolic it has to be larger in size than ε₂ in both, and no such range is 0.05 eV wide. Within that stretch it comes nearest at 2.24 eV, where ε is −2.0 + 21i across c and 4.2 + 19i along c.", "The remaining notes are on the crystal's structure and ground state.", "Another structure of this formula, one built by analogy with a form of SmRuSn₃, in space group Pm-3n, lies 135 meV per atom below the crystal."]}, "run_times": {"this_property": ["r²SCAN single point with independent-particle optics (5 atoms, 512 k-points, 81 bands, k·p interpolation between the k-points): 1.8 min on 4 vCPUs (Intel Xeon)."]}}